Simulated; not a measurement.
{"formula": "SrPd9Al2", "space_group": "I4_1/amd", "property": "optical response and colour of a metal", "method": {"name": "r²SCAN", "program": "dft", "known_error": "In our tests on 21 metals, its reflectance near 633 nm missed the measured one by 4 percentage points in the median, but by 19 to 28 in copper, TiN and AuAl₂, and in an earlier test by 38 in VN."}, "notes": ["The spectrum is that of independent particles, without local fields or spin–orbit coupling. The free electrons' damping isn't calculated, but taken as 0.1 eV. The transitions between bands are smeared by 0.1 eV, and their lifetimes, which would smooth peaks and dips, are left out.", "A reflectance is a flat surface's at normal incidence, and the colour is that of its mirror reflection in daylight. They and ε are means over polarisations. The film is free-standing and has that mean ε, and the sunlight is AM1.5G. The sphere is far smaller than the wavelength, and a value for a range is a mean over photon energy.", "The lowest plasmon is taken as the first energy at which ε₁ rises through zero with an ε₂ under 2, or under 5 if that zero is sharp."], "structure": {"origin_choice": 2, "cell": {"a": 10.794, "c": 6.829}, "sites": [["Sr", "4a", 0, 0.75, 0.125], ["Pd", "4b", 0, 0.25, 0.375], ["Pd", "32i", 0.1238, 0.052, 0.1846], ["Al", "8d", 0, 0, 0.5]], "relaxed_in": "r²SCAN", "starting_structure": "a guess, made by putting other elements into another crystal's structure, and relaxing or resizing it with learned potentials"}, "values": {"unscreened_plasma_energy_of_free_electrons_eV": 4.17, "least_unscreened_plasma_energy_over_polarisations_eV": 3.86, "polarisation_of_plasmon_and_onset": "across c", "lowest_plasmon_eV": null, "interband_onset_eV": null, "reflectance_percent": {"450 nm": 52, "550 nm": 55, "633 nm": 55, "650 nm": 54}, "permittivity_at_633_nm": {"ε1": -1.6, "ε2": 19}, "interband_ε2": {"0.5 eV": 60, "0.75 eV": 29, "1 eV": 21, "1.25 eV": 20, "1.5 eV": 19, "2 eV": 19, "3 eV": 13, "5 eV": 4.3}, "plasmonic_quality_−ε1/ε2_at_633_nm": 0.08, "colour_CIELAB": {"L*": 79, "a*": -1, "b*": 3, "C*": 3}, "sunlight_absorbed_by_an_opaque_piece_percent": 40, "daylight_through_a_10_nm_film_percent": 25, "width_of_hyperbolic_range_eV": 0.0, "absorption_of_a_small_sphere_in_water_um2_per_um3": {"400 to 700 nm": 17, "700 to 1350 nm": 6.8}, "mean_interband_ε2_from_800_to_2500_nm": 26}, "ground_state": {"method": "r²SCAN", "program": "dft", "energy_above_hull_meV_per_atom": 0, "magnetic_order": "none"}, "notes_on_the_results": {"notes": ["The free electrons' plasma energy is 4.17 eV (4.3 across c and 3.9 along c). The plasmon is given for light polarised across c, where the crystal conducts best. That polarisation's ε₁ first rises through zero at 6.73 eV, but with an ε₂ of 2.3 that is too damped to count as a plasmon. With such a loss a zero counts only if its width is under a fifth of its energy, and this one's width is 4.98 eV. That polarisation has no plasmon up to 24 eV. By axis, the lowest plasmons are: none under 8 eV (a zero at 6.73 eV is too damped) across c and 6.53 eV along c.", "For light polarised across c, the ε₂ of the transitions between bands is already over 1 at 0.3 eV, the lowest energy that is looked at, so no onset is given.", "At 633 nm, depending on the polarisation, it reflects 54% across c and 56% along c, a contrast of 2 points.", "The absorption of a small sphere of it in water has no strong, clear peak between 0.5 and 5 eV, but rises to 113 μm² per μm³ by 5 eV. The sphere's plasmon needs ε₁ near −3.5 and a small ε₂.", "From 6.54 eV to 6.72 eV, ε₁ is negative for one polarisation and positive for another. But to count as hyperbolic it has to be larger in size than ε₂ in both, and no such range is 0.05 eV wide. Within that stretch it comes nearest at 6.58 eV, where ε is −0.15 + 2.3i across c and 0.12 + 1.8i along c."]}, "run_times": {"this_property": ["r²SCAN single point with independent-particle optics (24 atoms, 160 k-points, 80-point k-mesh for the optics, 399 bands, k·p interpolation between the k-points): 2.6 min on 16 vCPUs (Intel Xeon)."]}}